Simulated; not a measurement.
{"formula": "FeSeS", "space_group": "P2_13", "property": "band gap under pressure", "method": {"name": "r²SCAN, from cells of slightly less and more volume with the shape and atoms relaxed, at 0 K", "program": "dft", "known_error": "In our tests of r²SCAN on nine mostly stiff crystals without moments, the gap's dE/d ln V was on average 1.0 eV from the measured one and its dE/dP 7 meV per GPa, though a soft crystal's error per GPa can be many times that."}, "structure": {"cell": {"a": 5.589}, "sites": [["Fe", "4a", 0.2589, 0.2589, 0.2589], ["Se", "4a", 0.629, 0.629, 0.629], ["S", "4a", 0.8677, 0.8677, 0.8677]], "relaxed_in": "r²SCAN", "starting_structure": "a calculated one from the Open Quantum Materials Database"}, "values": {"gap_slope_with_pressure_meV_per_GPa": -15.0, "gap_slope_with_log_volume_eV": 2.07, "least_direct_gap_slope_with_log_volume_eV": 1.76, "hydrostatic_bulk_modulus_GPa": 138}, "ground_state": {"method": "r²SCAN", "program": "dft", "energy_above_hull_meV_per_atom": 52, "band_gap_eV": 0.64, "magnetic_order": "none"}, "notes_on_the_results": {"notes": ["With 2% less and more volume (steps of 0.02 in ln V), and the shape and atoms relaxed, the pressure changes by +2.90 and −2.62 GPa, which is a bulk modulus of 138 GPa.", "The r²SCAN gap changes by −41 meV when squeezed and by +42 meV when stretched, so dE/d ln V is 2.07 eV and dE/dP is −15.0 meV per GPa.", "The least direct gap changes by −34 meV when squeezed and by +36 meV when stretched, so its dE/d ln V is 1.76 eV and its dE/dP is −12.7 meV per GPa.", "The remaining notes are on the crystal's structure and ground state.", "Another structure of this formula, one from Alexandria in space group P2_1/c, lies 25 meV per atom below the crystal.", "At its size, the gap in r²SCAN is typically 20 to 40% too narrow, by our tests, and can be under half the real one."]}, "run_times": {"this_property": ["r²SCAN relaxation in a fixed cell, 3 runs (12 atoms, 250 k-points): from 4 s (1 step) to 17 s (4 steps) on 16 vCPUs, summing to 27 s.", "r²SCAN single point with band energies, 3 runs (12 atoms, 128 k-points): from 15 s (bands at 24 k-points) to 18 s (bands at 32 k-points) on 4 vCPUs (Intel Xeon), summing to 49 s.", "Together these used 10 vCPU-minutes."]}}